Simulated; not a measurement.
{"formula": "LaOs2", "space_group": "P6_3/mmc", "property": "optical response and colour of a metal", "method": {"name": "r²SCAN", "program": "dft", "known_error": "In our tests on 21 metals, its reflectance near 633 nm missed the measured one by 4 percentage points in the median, but by 19 to 28 in copper, TiN and AuAl₂, and in an earlier test by 38 in VN."}, "notes": ["The spectrum is that of independent particles, without local fields or spin–orbit coupling. The free electrons' damping isn't calculated, but taken as 0.1 eV. The transitions between bands are smeared by 0.1 eV, and their lifetimes, which would smooth peaks and dips, are left out.", "A reflectance is a flat surface's at normal incidence, and the colour is that of its mirror reflection in daylight. They and ε are means over polarisations. The film is free-standing and has that mean ε, and the sunlight is AM1.5G. The sphere is far smaller than the wavelength, and a value for a range is a mean over photon energy.", "r²SCAN misplaces the f levels of La, so the transitions from or to them are unreliable.", "The lowest plasmon is taken as the first energy at which ε₁ rises through zero with an ε₂ under 2, or under 5 if that zero is sharp. The strongest peak of energy loss can lie far higher. Over 8 eV ε₁ often grazes zero, so the plasmon can be many eV wide, and another zero could have counted. Its energy hasn't been tested against measurement."], "values": {"unscreened_plasma_energy_of_free_electrons_eV": 3.76, "least_unscreened_plasma_energy_over_polarisations_eV": 3.3, "polarisation_of_plasmon_and_onset": "across c", "lowest_plasmon_eV": 14.4, "interband_onset_eV": null, "reflectance_percent": {"450 nm": 57, "550 nm": 62, "633 nm": 64, "650 nm": 64}, "permittivity_at_633_nm": {"ε1": -4.9, "ε2": 34}, "interband_ε2": {"0.5 eV": 57, "0.75 eV": 72, "1 eV": 57, "1.25 eV": 46, "1.5 eV": 41, "2 eV": 32, "3 eV": 21, "5 eV": 11}, "plasmonic_quality_−ε1/ε2_at_633_nm": 0.15, "colour_CIELAB": {"L*": 83, "a*": 1, "b*": 4, "C*": 4}, "sunlight_absorbed_by_an_opaque_piece_percent": 36, "daylight_through_a_10_nm_film_percent": 15, "width_of_hyperbolic_range_eV": 0.0, "absorption_of_a_small_sphere_in_water_um2_per_um3": {"400 to 700 nm": 11, "700 to 1350 nm": 3.2}, "mean_interband_ε2_from_800_to_2500_nm": 55}, "structure": {"cell": {"a": 5.337, "c": 9.326}, "sites": [["La", "4f", "1/3", "2/3", 0.065], ["Os", "2a", 0, 0, 0], ["Os", "6h", 0.8309, 0.6618, 0.25]], "relaxed_in": "r²SCAN", "starting_structure": "a calculated one from the Materials Project"}, "ground_state": {"method": "r²SCAN", "program": "dft", "energy_above_hull_meV_per_atom": 55, "magnetic_order": "none"}, "notes_on_the_results": {"notes": ["The free electrons' plasma energy is 3.76 eV (4.0 across c and 3.3 along c). The plasmon is given for light polarised across c, where the crystal conducts best. That polarisation's ε₁ first rises through zero at 0.61 eV, but with an ε₂ of 72 that is too damped to count as a plasmon. The lowest zero that is sharp, or has little loss, is the plasmon at 14.40 eV.", "For light polarised across c, the ε₂ of the transitions between bands is already over 1 at 0.3 eV, the lowest energy that is looked at, so no onset is given. A clear window, in which it stays under 1 just above the plasmon, is looked for only where the plasmon lies under 5 eV.", "At 633 nm, depending on the polarisation, it reflects 63% across c and 67% along c, a contrast of 4 points.", "The absorption of a small sphere of it in water has no strong, clear peak between 0.5 and 5 eV, but rises to 48 μm² per μm³ by 5 eV. The sphere's plasmon needs ε₁ near −3.5 and a small ε₂.", "From 0.89 eV to 1.39 eV, ε₁ is negative for one polarisation and positive for another, and that is the widest of several such stretches. But to count as hyperbolic it has to be larger in size than ε₂ in both, and no such range is 0.05 eV wide. Within that stretch it comes nearest at 1.04 eV, where ε is −6.6 + 57i across c and 18 + 54i along c."]}, "run_times": {"this_property": ["r²SCAN single point with independent-particle optics (12 atoms, 320 k-points, 155 empty bands): 87 min on 4 vCPUs (AMD EPYC)."]}}